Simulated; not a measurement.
{"formula": "InPO4", "space_group": "Cmcm", "property": "point defect", "of": {"defect": "Zr on In's site"}, "method": {"name": "r²SCAN supercell at one k-point, searched from several starting structures in PBEsol, relaxed in VASP, given its energies by single points in our DFT code, corrected for its size, and set against HSE06's band edges", "program": "VASP 6.6.1 for the supercells' structures, with our DFT code for their energies, our DFT code for the band edges and the permittivity, and pydefect 0.10.1 for the correction", "known_error": "Twenty donors' levels were 0.15 eV from measured ones on average, but the seven deeper than 0.1 eV were 0.4 off and the worst 1.4; formation energies were 0.5 eV off for Schottky and Frenkel pairs, nearly all in halides, and a like calculation of neutral oxygen vacancies was 0.8 eV off. All those tests but the oxygen vacancies' had VASP's energies for the supercells, and not our DFT code's. The cells weren't relaxed again in our DFT code, which would usually change the energies only slightly. A capture's relaxation and emission peak are more sensitive to that."}, "notes": ["Charges from +1 to −1 were calculated, in a supercell of 96 atoms whose images lie 10.7 Å apart. There, at one mean-value k-point, away from Γ, VASP relaxed eleven defect structures with PBEsol, and then, with r²SCAN, the best at each charge that the defect held. A relaxation stops, often at its first step in the second functional, once it is predicted to gain under 4 meV more in the first or 8 meV in the second, and that gain is counted. One that runs out of steps may have up to 50 meV left. The size correction (after Kumagai and Oba) uses a static permittivity of 6.1 to 11.8 by axis.", "The remaining notes are on the crystal's structure and ground state.", "The gap in r²SCAN is typically 20 to 30% too narrow, by our tests."], "caution": "Some of these results are doubtful; see the notes after them.", "structure": {"cell": {"a": 5.334, "b": 8.029, "c": 6.813}, "sites": [["In", "4a", 0, 0, 0], ["P", "4c", 0, 0.3528, 0.25], ["O", "8f", 0, 0.2537, 0.0609], ["O", "8g", 0.239, 0.4666, 0.25]], "relaxed_in": "r²SCAN", "starting_structure": "a measured one from the Crystallography Open Database"}, "values": {"host_band_gap_eV": 4.46, "stable_charges": [1, 0], "further_charges_may_be_stable": true, "transition_levels": [{"charges": "+1/0", "above_valence_band_eV": 3.61, "below_conduction_band_eV": 0.85, "kind": "electron localised at the defect"}], "formation_energy_with_fermi_level_at_valence_band_top_eV": {"+1": -2.48, "0": 1.13}, "formation_energy_with_fermi_level_in_mid_gap_eV": -0.25, "growth_for_these_energies": {"favours_the_defect": "most", "chemical_potentials_from_elements_at_0_K_eV": {"Zr": -5.15, "In": -0.15}, "in_equilibrium_with": ["solid InZr₂(PO₄)₃ (structure by analogy)"]}, "unpaired_electrons": {"+1": 0, "0": 1}, "capture_of_a_carrier": {"charge_before": 0, "captures": "hole", "zero_phonon_line_eV": 3.61, "relaxation_energy_eV": 0.96, "mean_phonon_energy_meV": 92, "huang_rhys_factor": 10.5, "classical_barrier_to_nonradiative_capture_eV": 1.84, "emission_peak_if_radiative_eV": 2.65, "emission_width_at_300_K_eV": 0.72}}, "ground_state": {"method": "r²SCAN", "program": "our DFT code", "energy_above_hull_meV_per_atom": 0, "magnetic_order": "none"}, "notes_on_the_results": {"notes": ["Aligned by the mean electrostatic potential, HSE06's valence-band top lies 0.84 eV below r²SCAN's, and its conduction-band bottom 0.30 eV above r²SCAN's, whose gap is 3.32 eV with the supercell's settings. Unless it is said below, a deep level stays put while those edges move, so its depth changes by that edge's shift.", "The formation energies and levels are from single points in our DFT code with r²SCAN, at the same k-point, on the structures that VASP relaxed: the perfect cell's and the defect's at charges of +1 and −1, and also as the trapped electron distorts it. The elements' energies are our DFT code's too, as the chemical potentials are. The structures, the spins, the orbitals that decide which states count and the relaxation that follows a capture are VASP's. So are r²SCAN's own gap and band edges above, and the energy by which the perfect crystal traps a carrier, which therefore compares only roughly with the energies here.", "At the level (+1/0) the electron is localised on a single Zr (one with 6 O neighbours). Its energy is taken from the orbital that it fills, in the distorted cell with that orbital empty, since r²SCAN would spread it out, and moves with the conduction-band bottom from r²SCAN to HSE06. It isn't known whether the defect can turn negative, since no starting structure put a second electron into the first one's distortion.", "At a charge of +1, it has 6 O at 2.04 to 2.17 Å, where In had 6 O at 2.08 to 2.22 Å. At a charge of 0 the defect has the localised electron. 89% of its orbital is on one Zr. The Zr's 6 bonds to O, of 2.04 to 2.17 Å, lengthen by between 0.04 and 0.08 Å.", "At a charge of 0 the defect can capture a hole from the valence-band top, which frees 3.61 eV. The atoms then move, by 1.5 amu^½ Å in mass-weighted distance, and give 0.96 eV to phonons, so the emission peaks at 2.65 eV. Of that relaxation, 0.40 eV is the correction for the cell's size, mostly for the ions' polarisation beyond it. The motion and its forces are only those within the cell. By the forces that set off that motion, the phonons' mean energy is 92 meV, and so the Huang–Rhys factor is 10. That makes the band 0.70 eV wide at half its height in the cold, and 0.72 eV at 300 K. The two states' parabolas cross 1.8 eV up, which is the classical barrier to capture without light. Any error in HSE06's gap passes into these energies. Stiff modes rule the phonons' mean energy, so the Huang–Rhys factor is a lower bound. This isn't the light of a transition within Zr's own d or f shells, which wasn't calculated. The hole is taken from its band's edge, though by this method it first traps itself in this crystal, by 0.65 eV, which would lower the zero-phonon line by as much. In our tests in GaN, this method's emission peaks were 0.15 to 0.9 eV too low.", "Where Zr has a partly filled d or f shell, its levels are less sure, since r²SCAN misplaces such a shell. At a charge of −1 the extra electrons spread widely from each of the search's usual starting structures that settled in PBEsol, whose conduction band lies too low. So four distorted starting structures were relaxed again at a k-point where that band lies 0.53 eV higher. The lowest structure that kept those electrons localised was relaxed in r²SCAN at the usual k-point, and kept them there too.", "With the Fermi level at the valence-band top, the formation energy is 6.82 eV at a charge of −1. By these runs that charge is never stable, and in a larger cell the defect may not keep it.", "O₂ is taken as no richer than at 1000 K and 1 bar, and all else is at 0 K. With the Fermi level less than 2.48 eV above the valence-band top its energy is below zero, so it would form until it had pushed the Fermi level back.", "Only the nearest neighbours are listed, so longer bonds may be left out. HSE06 often makes so wide a gap too narrow, by a few tenths of an eV or, in the widest, by over 2 eV, so levels may lie further from one edge or both than is given, and one just inside the true gap may be missed. The edges' error also passes into the formation energies of charged states, and of those with a shallow or localised carrier."]}, "run_times": {"this_property": ["Our DFT code, r²SCAN single point, 5 runs: from 4 s (12 atoms, 60 k-points) to 31 s (96 atoms, 1 k-point, charged cell) on 4 vCPUs, summing to 2.0 min.", "Our DFT code, HSE06 single point with band energies (12 atoms, 48 k-points, bands at 1 k-point): 19 s on 16 vCPUs (AMD EPYC).", "Our DFT code, r²SCAN single point with band energies, 2 runs (12 atoms, 180 k-points): 6 s (bands at 4 k-points) and 12 s (bands at 18 k-points) on 4 vCPUs.", "Our DFT code, r²SCAN DFPT Γ-point phonons, permittivity and Born charges with their ground state (12 atoms, 60 k-points, further k-points of its own for the field's response): 15 s on 16 vCPUs (AMD EPYC).", "pydefect, finite-size charge corrections, 18 runs: 2 to 5 s each on 4 vCPUs (AMD EPYC), summing to 48 s.", "Its runs, timed or not, include those on the perfect crystal, and any on an element, but not those behind its hull of competing phases."]}}